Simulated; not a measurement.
{"material": "Cmcm ZrSi₂(010) on R-3m Sb(0001)", "family": "joints between two conductors", "design": {"substrate": "Sb", "film": "ZrSi2", "fit": 1}, "method": "One abrupt interface between two stoichiometric slabs in vacuum, at 0 K, with the film strained to the substrate. Indices are on the axes of each space group's standard setting. Each crystal was relaxed beforehand in r²SCAN+rVV10 in VASP. The learned potential PET-MAD ranked its faces and endings, and with D3 chose the arrangement, and but for magnetic metals and some other magnets set the film's thinning and inner displacements and each slab's far face, which DFT holds as they are. r²SCAN+rVV10 in our DFT code (PAW, 480 eV, dipole correction) relaxed up to 6 Å on each side of the interface, and the same atoms of each slab alone, for up to three pairs of endings. The values are those of the pair with the highest work of separation less the cost of its two cuts, which is the potential's less what the bare slabs gain in DFT. That pair's bare film is then compared, by its shape, with a table, made once beforehand, of the substrates that this library's calculations relaxed for the same cut of its face. Here the most like of them lies clearly above the lowest in a cell that tiles this one, of those with no more paired anions. So the film is also started from that lowest slab, strained to fit, and relaxed and run in the same way as the search's. It ends 0.20 J/m² lower, so the work of separation, the film's bare levels and the contact potential are that film's.", "check_against_measurements": {"summary": "The works were compared with published values for 30 pairs. The 6 pairs of solid elements, whose values rest on estimated surface energies, were 0.27 J/m² off (root mean square), but the 24 of a metal on a carbide, nitride or boride, mostly measured as liquid drops and then raised by 28% (the median by which the solid metals' calculated surface energies exceed their liquids' measured surface tensions), were 1.3 J/m² too high on average, and their differences hardly beat predicting none (1.15 against 1.26 J/m²). The work functions of 41 faces, nearly all of elements, were 0.31 eV off, and 0.11 eV too low on average. Works between other compounds, and the distance, are unchecked. About a fifth of the library was added after this comparison: most of its magnets, ordered alloys and semimetals, every crystal of over 24 atoms, and those with Pr, Nd or a noble gas.", "properties": {"work of separation": {"bar": "missed, with an error in a change of 1.18 J/m², against a bar of 0.45 and 1.44 for predicting no change", "least_change_taken_as_resolved": "1.45 J/m²"}, "contact potential": {"bar": "missed, with an error in a change of 0.41 eV, against a bar of 0.30 and 0.82 for predicting no change", "least_change_taken_as_resolved": "0.45 eV"}}}, "warnings": ["Nothing tests how far the two crystals would react in time, or whether this interface could be grown. Other faces, endings or oxygen contents can give very different values."], "caution": "Some of these results are doubtful; see the notes after them.", "substrate": {"formula": "Sb", "space_group": "R-3m", "lattice_lengths_A": [4.33, 4.33, 11.337], "face": "(0001)", "cells_in_the_ending": 1, "outer_planes_before_relaxing": "Sb, Sb at 1.5 Å", "bare_work_function_eV": 4.27}, "film": {"formula": "ZrSi2", "space_group": "Cmcm", "lattice_lengths_A": [3.682, 14.811, 3.664], "face": "(010)", "cells_in_the_ending": 1, "outer_planes_before_relaxing": "Zr, Si at 0.8 Å, Si at 2.3 Å", "on_the_relaxed_bare_face": "each element's outermost atom lies at a depth of 0.0 Å for Si and 1.1 Å for Zr", "note": "The lattice lengths are the unstrained crystal's, and the bare levels the strained film's.", "bare_work_function_eV": 4.38}, "fit": "6 cells of ZrSi₂(010) on 5 of Sb(0001), with [100] along [10-10], in 81.2 Å² and 112 atoms; the film is strained by +1.8% and −1.5% in the plane and −0.1% along its normal", "values": {"work_of_separation_J_per_m2": 1.37, "shortest_distance_across_A": 2.67, "contact_potential_eV": 0.12}, "standard_errors": {}, "definitions": {"work_of_separation_J_per_m2": "The energy to part the interface into two relaxed slabs, with the film still strained.", "shortest_distance_across_A": "The shortest distance between an atom of the substrate and one of the film.", "contact_potential_eV": "The film's work function less the substrate's, on the bare faces that join."}, "search": ["the learned potential PET-MAD, with D3's dispersion, relaxed 30 placings of 3 pairs of endings, and has a work of separation of 1.65 J/m² for this one, against its own bare slabs", "Sb ends, before relaxing and in one cell of its face, in Sb, Sb at 1.5 Å", "ZrSi₂ ends, before relaxing and in one cell of its face, in Zr, Si at 0.8 Å, Si at 2.3 Å"], "other_endings": ["with ZrSi₂ ending in Si, Zr at 0.8 Å, Si₂ at 2.9 Å, the search's own cells rank 0.45 J/m² behind in the same DFT, and that pair was taken no further", "with ZrSi₂ ending in Si₂, Zr at 2.1 Å, Si at 2.9 Å, the search's own cells rank 0.57 J/m² behind in the same DFT, and that pair was taken no further"], "bonding": "shortest distance across 2.67 Å (Si–Sb, the film's atom first); contacts within 1.17 times their covalent radii and 0.7 Å of both atoms' shortest: Si–Sb 2.5 per nm² at 2.67 Å, Zr–Sb 18.5 per nm² at 2.90–3.63 Å", "structure": {"cell_A": [[0.0, 7.499, 0.0], [-10.824, -3.75, 0.0], [0.0, 0.0, 40.96]], "symbols": "Sb Sb Sb Sb Sb Sb Sb Sb Sb Sb Sb Sb Sb Sb Sb Sb Sb Sb Sb Sb Sb Sb Sb Sb Sb Sb Sb Sb Sb Sb Sb Sb Sb Sb Sb Sb Sb Sb Sb Sb Si Si Zr Si Si Zr Si Si Zr Si Si Zr Si Si Zr Si Si Zr Si Si Zr Si Si Zr Si Si Zr Si Si Zr Si Si Zr Si Si Zr Si Si Zr Si Si Zr Si Si Zr Si Si Zr Si Si Zr Si Si Zr Si Si Zr Si Si Zr Si Si Zr Si Si Zr Si Si Zr Si Si Zr", "substrate_atoms": 40, "positions_from_the_learned_potential_A": [[-8.66, 0.01, 6.62], [-6.49, 1.25, 8.12], [-8.65, 2.5, 10.44], [-6.49, 3.75, 11.93], [-6.49, 1.25, 14.19], [-8.6, 2.48, 15.78], [-8.61, 0.05, 17.66], [-6.49, 1.29, 19.23], [-4.33, 0.01, 6.62], [-2.16, 1.25, 8.12], [-4.32, 2.5, 10.44], [-2.16, 3.75, 11.93], [-2.16, 1.25, 14.19], [-4.39, 2.48, 15.78], [-4.38, 0.04, 17.65], [-2.24, 0.99, 19.35], [-6.49, 3.75, 6.62], [-4.33, 5.0, 8.12], [-6.49, -1.25, 10.44], [-4.33, -0.0, 11.93], [-4.33, 5.0, 14.19], [-6.49, -1.28, 15.66], [-6.49, 3.84, 17.88], [-4.63, 5.52, 19.97], [-10.82, -3.74, 6.62], [-8.66, -2.49, 8.12], [-10.82, -1.25, 10.44], [-8.66, -0.0, 11.93], [-8.66, -2.5, 14.19], [-10.82, -1.25, 15.69], [-10.55, 3.69, 18.46], [-8.35, -1.99, 19.97], [-2.16, 3.75, 6.62], [-10.82, 1.25, 8.12], [-2.16, 6.25, 10.44], [-0.0, 7.5, 11.93], [-10.82, 1.25, 14.19], [-2.17, 6.25, 15.69], [-2.43, 3.69, 18.44], [-10.74, 0.99, 19.36], [-6.48, -2.06, 34.34], [-8.28, 3.58, 34.32], [-8.28, -2.05, 32.16], [-6.48, 3.57, 31.44], [-8.28, -0.18, 29.87], [-6.48, -2.05, 29.08], [-6.48, -0.18, 26.95], [-8.28, -2.05, 26.93], [-8.28, 3.55, 24.82], [-6.48, -2.07, 24.18], [-8.26, -2.1, 22.65], [-6.48, -0.24, 21.8], [-6.48, 1.69, 34.34], [-8.28, -0.17, 34.32], [-8.28, 1.7, 32.16], [-6.48, -0.18, 31.44], [-8.28, 3.57, 29.87], [-6.48, 1.7, 29.08], [-6.48, 3.57, 26.95], [-8.28, 1.7, 26.93], [-8.28, -0.15, 24.81], [-6.48, 1.73, 23.85], [-8.29, 1.73, 22.26], [-6.48, 3.64, 21.63], [-10.09, -2.06, 34.34], [-1.07, -0.17, 34.32], [-1.07, 1.7, 32.16], [-10.09, 3.57, 31.44], [-1.07, 3.57, 29.87], [-10.09, -2.05, 29.08], [-10.09, -0.18, 26.95], [-1.07, 1.7, 26.93], [-1.07, -0.18, 24.81], [-10.12, -2.08, 24.05], [-1.06, 1.7, 22.38], [-10.05, -0.22, 21.9], [-10.09, 1.69, 34.34], [-1.07, 3.58, 34.32], [-1.07, 5.44, 32.16], [-10.09, -0.18, 31.44], [-1.07, -0.18, 29.87], [-10.09, 1.7, 29.08], [-10.09, 3.57, 26.95], [-1.07, 5.45, 26.93], [-1.06, 3.57, 24.82], [-10.08, 1.73, 23.91], [-1.08, 5.45, 22.39], [-10.09, 3.61, 21.64], [-2.88, 1.69, 34.34], [-4.67, -0.17, 34.32], [-4.68, 1.7, 32.16], [-2.87, -0.18, 31.44], [-4.68, 3.57, 29.87], [-2.87, 1.7, 29.08], [-2.87, 3.57, 26.95], [-4.68, 1.7, 26.93], [-4.68, -0.15, 24.81], [-2.88, 1.73, 23.91], [-4.67, 1.73, 22.26], [-2.87, 3.61, 21.63], [-2.88, 5.44, 34.34], [-4.67, 3.58, 34.32], [-4.68, 5.44, 32.16], [-2.87, 3.57, 31.44], [-4.68, -0.18, 29.87], [-2.87, 5.45, 29.08], [-2.87, -0.18, 26.95], [-4.68, 5.45, 26.93], [-4.68, 3.55, 24.82], [-2.84, 5.42, 24.05], [-4.7, 5.4, 22.65], [-2.91, -0.22, 21.89]], "relaxed_positions_A": [[-8.66, 0.01, 6.62], [-6.49, 1.25, 8.12], [-8.65, 2.5, 10.44], [-6.49, 3.75, 11.93], [-6.49, 1.25, 14.19], [-8.62, 2.47, 15.81], [-8.61, -0.01, 17.58], [-6.49, 1.22, 19.18], [-4.33, 0.01, 6.62], [-2.16, 1.25, 8.12], [-4.32, 2.5, 10.44], [-2.16, 3.75, 11.93], [-2.16, 1.25, 14.19], [-4.38, 2.48, 15.81], [-4.37, -0.01, 17.59], [-2.26, 0.94, 19.32], [-6.49, 3.75, 6.62], [-4.33, 5.0, 8.12], [-6.49, -1.25, 10.44], [-4.33, 0.0, 11.93], [-4.33, 5.0, 14.19], [-6.49, -1.27, 15.65], [-6.49, 3.79, 18.03], [-4.6, 5.62, 20.05], [-10.82, -3.74, 6.62], [-8.66, -2.49, 8.12], [-10.82, -1.25, 10.44], [-8.66, 0.0, 11.93], [-8.66, -2.5, 14.19], [-10.81, -1.26, 15.68], [-10.55, 3.65, 18.51], [-8.39, -1.88, 20.04], [-2.16, 3.75, 6.62], [-10.82, 1.25, 8.12], [-2.16, 6.25, 10.44], [0.0, 7.5, 11.93], [-10.82, 1.25, 14.19], [-2.18, 6.24, 15.68], [-2.42, 3.65, 18.5], [-10.71, 0.94, 19.32], [-6.49, -1.99, 34.41], [-8.29, 3.64, 34.4], [-8.29, -1.99, 32.23], [-6.49, 3.64, 31.51], [-8.29, -0.11, 29.94], [-6.49, -1.98, 29.15], [-6.49, -0.11, 27.03], [-8.29, -1.98, 27.01], [-8.29, 3.62, 24.88], [-6.49, -2.0, 24.24], [-8.27, -2.01, 22.71], [-6.49, -0.17, 21.85], [-6.49, 1.76, 34.41], [-8.29, -0.11, 34.4], [-8.29, 1.76, 32.23], [-6.49, -0.11, 31.51], [-8.29, 3.64, 29.94], [-6.49, 1.77, 29.15], [-6.49, 3.64, 27.03], [-8.29, 1.77, 27.01], [-8.29, -0.09, 24.87], [-6.49, 1.8, 23.94], [-8.28, 1.81, 22.33], [-6.49, 3.76, 21.66], [-10.1, -1.99, 34.41], [-1.07, -0.11, 34.4], [-1.08, 1.76, 32.23], [-10.1, 3.64, 31.51], [-1.07, 3.64, 29.94], [-10.09, -1.98, 29.15], [-10.09, -0.11, 27.03], [-1.07, 1.77, 27.01], [-1.08, -0.11, 24.88], [-10.14, -2.0, 24.11], [-1.07, 1.78, 22.43], [-10.05, -0.15, 21.93], [-10.1, 1.76, 34.41], [-1.07, 3.64, 34.4], [-1.08, 5.51, 32.23], [-10.1, -0.11, 31.51], [-1.07, -0.11, 29.94], [-10.09, 1.77, 29.15], [-10.09, 3.64, 27.03], [-1.07, 5.52, 27.01], [-1.07, 3.64, 24.88], [-10.08, 1.79, 23.98], [-1.08, 5.53, 22.42], [-10.07, 3.71, 21.7], [-2.88, 1.76, 34.41], [-4.68, -0.11, 34.4], [-4.68, 1.76, 32.23], [-2.88, -0.11, 31.51], [-4.68, 3.64, 29.94], [-2.88, 1.77, 29.15], [-2.88, 3.64, 27.03], [-4.68, 1.77, 27.01], [-4.68, -0.09, 24.88], [-2.89, 1.79, 23.98], [-4.69, 1.81, 22.34], [-2.89, 3.72, 21.7], [-2.88, 5.51, 34.41], [-4.68, 3.64, 34.4], [-4.68, 5.51, 32.23], [-2.88, 3.64, 31.51], [-4.68, -0.11, 29.94], [-2.88, 5.52, 29.15], [-2.88, -0.11, 27.03], [-4.68, 5.52, 27.01], [-4.68, 3.62, 24.88], [-2.84, 5.5, 24.11], [-4.7, 5.49, 22.71], [-2.93, -0.15, 21.95]], "largest_force_eV_per_A": 0.038}, "notes_on_the_results": {"warnings": ["Sb has few states at its Fermi level, which its faces, strain or doping can therefore move, and it's calculated without spin–orbit coupling.", "Alone, the slab of ZrSi₂ has rearranged, moving an atom of Si by 1.8 Å. Its bare levels are that slab's, and the work is measured against it.", "The joined cell is the search's own, and wasn't started again from the lower bare film, so it may not be the lowest. A lower one would have a higher work, and could have another line-up and dipole.", "The comparison with measurements had each search's own bare slabs and joined cell, so it doesn't test a work that is found this way."]}, "run_times": ["structure search with the learned potential PET-MAD and D3 (112 atoms): 159 s on 16 vCPUs (AMD EPYC).", "r²SCAN+rVV10 relaxation of a slab in our DFT code, 7 runs (40 to 112 atoms): 41 to 253 s each on 16 vCPUs (AMD EPYC, Intel Xeon).", "r²SCAN+rVV10 single point of a slab in our DFT code, 3 runs (112 atoms): 219 to 283 s each on 60 vCPUs (AMD EPYC, Intel Xeon).", "r²SCAN+rVV10 single point of a slab in our DFT code, 4 runs (40 to 72 atoms): 100 to 182 s each on 16 vCPUs (AMD EPYC, Intel Xeon).", "r²SCAN+rVV10 relaxation of the film that starts from the table's slab in our DFT code (72 atoms): 106 s on 16 vCPUs (Intel Xeon).", "r²SCAN+rVV10 single point of the film that starts from the table's slab in our DFT code (72 atoms): 489 s on 16 vCPUs (Intel Xeon)."]}